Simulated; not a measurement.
{"formula": "YScO3", "space_group": "Pnma", "property": "barrier to an ion's migration", "of": {"ion": "Y", "charge": 3, "mechanism": "vacancy", "path": "the easiest that leads in all three directions"}, "method": {"name": "r²SCAN in a supercell, on paths from nudged elastic bands in the learned potential PET-MAD", "program": "The DFT code, with UPET 0.3.1 and ASE 3.30 for the paths"}, "notes": ["The barrier is the least energy, above the lowest form of one isolated vacancy, at which the hops that were found join into one network in three directions. The energy to make the vacancy, its binding to other defects, and zero-point motion are left out.", "The supercell has 80 atoms and repeats every 10.8 Å, with the crystal's lattice held. The vacancy is made by removing Y³⁺, against a uniform background charge, so no polaron goes with it. A real vacancy may take a lower charge than that.", "The potential's own values and the size corrections come from structures that the learned potential PET-MAD relaxed and DFT didn't. The potential was trained on r²SCAN, and has no notion of charge.", "Each energy has its own size correction, for the strain between the defect and its periodic copies, which the potential finds in a cell of 320 atoms. By a sum over point charges, the charge's interaction with its copies makes the barrier too high by about 2.0 eV divided by the static permittivity, which wasn't calculated.", "Fixed settings of the search for hops, unless a run says otherwise: BFGS relaxes the defect's forms to 0.015 eV/Å or for 150 steps, whichever comes first. A band starts with 5 to 9 images between its ends, and has springs of 1 eV/Å² and the improved tangent. FIRE moves it to 0.3 eV/Å or for 25 steps, and then, with its top image climbing and looser limits for the others, to 0.04 eV/Å or for 80 steps. A band that passes a resting place is split there. A top image that hasn't settled is then moved on its own, by BFGS. A hop is given up if its ends relax to other places, if over 0.12 eV/Å is left on its top image, or if an atom jumps over 2.2 Å between images. In a larger cell BFGS relaxes each form and saddle to 0.01 eV/Å or for 110 steps, with a saddle kept from moving along its band. Any band still running 120 minutes into the search is stopped, and so is any relaxation at 180 minutes.", "Fixed settings of DFT's correction of a hop: it takes up to 10 quasi-Newton steps, which start from the potential's force constants and move no atom over 0.2 Å. They end once the next is predicted to change the energy by under 0.02 eV, or 0.06 after the last that is allowed, and that change is added. A saddle whose first forces reach 0.15 eV/Å (rms) is also tested by a step off it, if any step is left.", "The remaining notes are on the crystal's structure and ground state.", "The gap in r²SCAN is typically 20 to 30% too narrow, by our tests."], "caution": "Some of these results are doubtful; see the notes after them.", "values": {"barrier_in_all_three_directions_eV": 3.48, "hops_calculated_in_DFT": [{"between": "two Y sites", "length_Å": 4.09, "direction": "along ⟨101⟩", "saddle_above_the_lowest_form_eV": 3.27}, {"between": "two Y sites", "length_Å": 4.03, "saddle_above_the_lowest_form_eV": 3.48}], "neighbours_of_the_moving_ion": {"at_the_limiting_saddle": "4 O at 2.09 to 2.32 Å, 2 more O at 2.77 Å and 4 Sc at 2.93 to 3.03 Å", "nearest_other_atom_there": "O at 3.42 Å", "nearest_O_there_had_they_not_moved": "1.61 to 2.48 Å", "nearest_O_when_it_is_on_its_lattice_site": "6 at 2.22 to 2.54 Å"}, "size_correction_in_the_barrier_eV": -0.01, "by_the_learned_potential_alone": {"barrier_in_all_three_directions_eV": 3.55, "energies_along_the_limiting_hop_without_size_correction_eV": [0.02, 0.42, 1.41, 2.54, 3.55, 2.6, 1.42, 0.43, 0.0], "limiting_hop_bows_by_Å": 0.2}}, "structure": {"cell": {"a": 5.712, "b": 7.911, "c": 5.421}, "sites": [["Y", "4c", 0.0631, 0.25, 0.4803], ["Sc", "4a", 0, 0, 0], ["O", "4c", 0.4433, 0.25, 0.6292], ["O", "8d", 0.1939, 0.5677, 0.691]], "relaxed_in": "r²SCAN", "starting_structure": "a calculated one from the Materials Project"}, "ground_state": {"method": "r²SCAN", "program": "dft", "energy_above_hull_meV_per_atom": 15, "magnetic_order": "none"}, "notes_on_the_results": {"notes": ["On the potential's vacancy and saddle, r²SCAN found forces of 0.07 eV/Å (rms). Relaxing them in r²SCAN moved atoms by up to 0.03 Å. That took 1 step for the vacancy and 1 step for the saddle.", "The easiest path, which crosses the crystal along a, takes 3.27 eV, by a calculation that rests partly on structures which only the potential relaxed.", "The potential's own barrier is rough, as any over 3 eV is, since a potential learns few cells that are so squeezed.", "In the supercell the potential has 3.19 eV for the saddle that limits its own easiest path, and on the same structures, with no atom moved, a second potential, PET-OMat, has 3.19 eV.", "The search follows a limited number of forms and hops, and can miss a lower path. Of 6 candidate hops, 3 were followed to a saddle."]}, "run_times": {"this_property": ["The learned potential PET-MAD, relaxations and nudged elastic bands for a vacancy's hops (79 atoms, at least 3 paths, minima and saddles relaxed again with 319 atoms): 5.7 min on 16 vCPUs (Intel Xeon).", "The learned potential PET-MAD, finite-difference Hessian to precondition DFT's steps, 3 runs (79 atoms): 70 to 86 s each on 4 vCPUs (AMD EPYC), summing to 4.0 min.", "r²SCAN single point, 6 runs (79 atoms, 1 k-point, charged cell): 19 to 28 s each on 4 vCPUs, summing to 2.3 min.", "Together these used 1.9 vCPU-hours."]}}